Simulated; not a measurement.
{"formula": "Cs2CuPdO4", "space_group": "Amm2", "property": "relaxed structure and formation energy", "method": {"name": "r²SCAN", "program": "dft", "known_error": "On oxides and halides in our tests, it missed measured formation enthalpies by 0.07 eV per atom and volumes by 1% on average. Its competing phases and elements may have used any of our builds. Put on one zero, their energies agreed within 0.13 meV per atom in nine of ten, but about one magnetic run in fifty ended in another state."}, "notes": ["A learned potential took the relaxation's first steps, and DFT finished it. No distortion of lower symmetry was looked for, except any that an order of spins or orbitals brings, so the crystal may be unstable against one.", "The hull is built from a list of measured and predicted phases of these elements, in the same method. Most of those were relaxed by a learned potential and then loosely by DFT, which in a few left the potential's cell as it was.", "In our tests the cohesive energies of 22 transition metals missed by 0.4 eV per atom on average, and a compound carries its elements' errors in proportion.", "A label such as Cs1 counts that element's sites, in the structure's order.", "The formation energy is relative to bcc Cs, fcc Cu, fcc Pd (ferromagnetic in r²SCAN, unlike the real metal; the moments lower that metal by about 10 meV per Pd atom) and O₂ molecules.", "Our list of phases has no other structure of this formula, so none was compared.", "r²SCAN binds monovalent Cu in oxides too weakly against divalent Cu and the metal, by about 0.1 eV for each Cu atom in our test against measurement. So it makes Cu₂O unstable against CuO and Cu, though the real one is stable.", "Its gap is called direct or indirect in the zone of the magnetic cell, which is 4 times as large as the crystal's primitive cell and folds its bands.", "r²SCAN can choose the wrong magnetic order, or give one to a crystal that really has none."], "caution": "Some of these results are doubtful; see the notes after them.", "values": {"formation_energy_eV_per_atom": -1.015, "energy_above_hull_meV_per_atom": 51, "cohesive_energy_eV_per_atom": 3.61, "band_gap_eV": 0.29, "gap_is_direct": false, "least_direct_gap_eV": 0.34, "density_g_per_cm3": 4.49, "volume_Å3_per_atom": 23.09, "magnetic_order": "antiferromagnetic", "kind_of_order_is_decided_in_this_method": true, "net_moment_μB_per_formula_unit": 0.0, "dimensions_of_bonding": 3, "is_polar": true, "nearest_neighbours_Å": {"Cu–O": 1.82, "Pd–O": 1.97, "Cs–O": 2.96}, "neighbours": {"Cs1": "6 O (2 at 2.96 and 4 at 3.11 Å)", "Cs2": "6 O (2 at 2.99 and 4 at 3.23 Å)", "Cu": "4 O at 1.82 Å [CuO₄ square, angles 87 to 95°]", "Pd": "4 O at 1.97 Å [PdO₄ square, angles 78 to 103°]", "O1": "1 Cu at 1.82 Å, 1 Pd at 1.97 Å (Cu–O–Pd 97°) and 3 Cs (1 at 2.99 and 2 at 3.11 Å)", "O2": "1 Cu at 1.82 Å, 1 Pd at 1.97 Å (Cu–O–Pd 97°) and 3 Cs (1 at 2.96 and 2 at 3.23 Å)"}, "shortest_distances_of_other_pairs_Å": {"Cu–Pd": 2.85, "Cs–Cu": 3.49, "Cs–Pd": 3.54}, "lowest_mixture_of_other_formulas": [{"formula": "CsCuO2", "space_group": "Cmcm", "share_of_atoms": 0.5, "formation_energy_eV_per_atom": -1.142, "structure_is_from": "the Materials Project"}, {"formula": "CsPd2O3", "space_group": "R-3m", "share_of_atoms": 0.25, "formation_energy_eV_per_atom": -0.891, "structure_is_by_analogy": true}, {"formula": "Cs3Pd2O4", "space_group": "Cmcm", "share_of_atoms": 0.188, "formation_energy_eV_per_atom": -1.131, "structure_is_by_analogy": true}, {"formula": "CsO2", "space_group": "C2/c", "share_of_atoms": 0.062, "formation_energy_eV_per_atom": -0.957, "structure_is_from": "our own calculations"}], "energy_above_that_mixture_meV_per_atom": 51}, "structure": {"cell": {"a": 5.703, "b": 5.275, "c": 12.281}, "sites": [["Cs", "2a", 0, 0, 0], ["Cs", "2b", 0.5, 0, 0.3742], ["Cu", "2a", 0, 0, 0.6857], ["Pd", "2b", 0.5, 0, 0.6818], ["O", "4c", 0.2286, 0, 0.5823], ["O", "4c", 0.2356, 0, 0.7855]], "relaxed_in": "r²SCAN", "before_relaxation": {"source": "a calculated one from the Open Quantum Materials Database", "space_group": "Amm2", "cell": {"a": 5.743, "b": 5.13, "c": 12.076}, "sites": [["Cs", "2a", 0, 0, 0], ["Cs", "2b", 0.5, 0, 0.3707], ["Cu", "2a", 0, 0, 0.6844], ["Pd", "2b", 0.5, 0, 0.6797], ["O", "4c", 0.2272, 0, 0.578], ["O", "4c", 0.2345, 0, 0.7863]]}}, "notes_on_the_results": {"notes": ["Through its 4 O, Cu shares edges with 2 Pd. Through its 4 O, Pd shares edges with 2 Cu. That count leaves out Cs.", "In its magnetic order, a distortion shifts atoms by up to 0.08 Å, which is averaged out in the structure that is given. Before that averaging, Pd has 4 O (2 at 1.93 and 2 at 2.02 Å).", "Without a U, the gap in r²SCAN of a compound with moments on an open d shell can be several times too narrow."]}, "run_times": {"relaxation_and_ground_state": ["The learned potential PET-MAD, first guess at the structure, which DFT may not use (8 atoms): 12 s on 4 vCPUs (AMD EPYC).", "r²SCAN single point, 10 runs: from 6 s (8 atoms, 120 k-points, light settings) to 43 s (16 atoms, 72 k-points, spin-polarised, light settings) on 4 vCPUs, summing to 3.1 min.", "r²SCAN single point, 10 runs (spin-polarised): from 16 s (16 atoms, 72 k-points, light settings) to 3.4 min (32 atoms, 160 k-points) on 16 vCPUs, summing to 7.8 min.", "r²SCAN relaxation, 2 runs (spin-polarised): 18 s (8 atoms, 216 k-points, 5 steps) and 3.6 min (32 atoms, 54 k-points, 10 steps) on 16 vCPUs (Intel Xeon).", "r²SCAN single point with band energies, 3 runs (32 atoms, 160 k-points, spin-polarised): from 2.5 min (bands at 46 k-points) to 3.1 min (bands at 17 k-points) on 16 vCPUs (Intel Xeon), summing to 8.5 min.", "Together these used 5.6 vCPU-hours."]}}